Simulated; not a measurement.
{"formula": "NaLiB2N2H10", "space_group": "P-1", "property": "phonon spectrum", "method": {"name": "harmonic phonons by finite displacements in r²SCAN", "program": "The DFT code for the forces and phonopy 4.13 for the interpolation, with our own scripts for the force constants and sums", "known_error": "In our tests of r²SCAN on insulators without moments, the highest optical frequency at Γ, without any longitudinal shift, was typically 1.3% from the measured one (91 crystals) and the entropy at 298 K 1.2% (62), with nine in ten within about 6 and 4%, but one soft polar mode was 30% too low."}, "notes": ["The force constants are from frozen waves at 8 distinct wavevectors, on a superlattice that is at least 10 Å across.", "The LO–TO splitting is from Born charges and ε∞ found by perturbation theory with r²SCAN.", "The sums over the modes are given whether or not the crystal survives to each temperature, and leave out anharmonicity and thermal expansion.", "An instability between the calculated wavevectors could be missed, as could a weak one to a uniform strain.", "The Debye temperature is that of a Debye spectrum with the same mean frequency, and can lie far from the usual one, which rests on the sound waves.", "The dispersion's lines are in the reciprocal axes of the conventional cell, and run from Γ up to the wave that doubles the primitive cell. A point with * is interpolated, which is least sure for the lowest branches, and can make a real mode imaginary. At ζ = 0 the longitudinal modes have their shift for that direction. Only the lowest and the highest modes are listed, and … stands for the rest.", "Wavevectors q are in the reciprocal axes of the conventional cell.", "The remaining notes are on the crystal's structure and ground state.", "The gap in r²SCAN is typically 20 to 30% too narrow, by our tests."], "caution": "Some of these results are doubtful; see the notes after them.", "values": {"has_imaginary_modes": null, "highest_frequency_cm-1": 3532, "optical_frequencies_at_gamma_cm-1": [92, 98, 104, 109, 112, 123, 149, 156, 168, 173, 177, 183, 190, 197, 210, 213, 230, 237, 245, 248, 260, 266, 274, 277, 299, 336, 379, 403, 428, 441, 448, 460, 475, 506, 506, 512, 541, 780, 812, 832, 835, 853, 859, 872, 874, 901, 906, 916, 918, 1032, 1032, 1045, 1048, 1159, 1163, 1167, 1171, 1202, 1207, 1211, 1213, 1243, 1249, 1272, 1272, 1278, 1280, 1289, 1290, 1578, 1579, 1615, 1643, 2221, 2222, 2260, 2287, 2287, 2307, 2307, 2317, 2319, 2327, 2343, 2372, 3452, 3453, 3459, 3463, 3528, 3528, 3531, 3532], "frequencies_at_zone_boundary_cm-1": {"q = (0, 1/2, 1/2)": [34, 50, 75, 84, 96, 97, 118, 120, 133, 139, 156, 162, 162, 169, 187, 194, 196, 203, 206, 220, 239, 245, 251, 265, 273, 290, 292, 298, 336, 381, 410, 429, 444, 457, 470, 471, 502, 504, 510, 552, 785, 803, 833, 838, 856, 857, 869, 875, 901, 906, 915, 920, 1032, 1035, 1044, 1053, 1162, 1165, 1167, 1171, 1203, 1204, 1212, 1215, 1243, 1249, 1273, 1273, 1280, 1280, 1289, 1290, 1577, 1585, 1610, 1642, 2222, 2225, 2261, 2292, 2293, 2307, 2309, 2320, 2326, 2329, 2348, 2372, 3452, 3453, 3459, 3463, 3528, 3528, 3530, 3532], "q = (1/2, 0, 0)": [37, 80, 92, 104, 111, 126, 133, 138, 139, 145, 148, 157, 163, 168, 179, 194, 195, 207, 220, 223, 229, 239, 260, 262, 269, 273, 282, 296, 346, 394, 418, 418, 443, 449, 465, 474, 495, 501, 523, 548, 783, 814, 825, 830, 854, 863, 869, 875, 902, 904, 919, 924, 1032, 1043, 1049, 1052, 1161, 1161, 1171, 1172, 1205, 1206, 1210, 1216, 1246, 1249, 1273, 1274, 1279, 1280, 1289, 1290, 1574, 1594, 1616, 1633, 2230, 2232, 2268, 2282, 2286, 2312, 2313, 2316, 2323, 2339, 2351, 2363, 3453, 3453, 3459, 3463, 3528, 3528, 3530, 3532], "q = (0, 1/2, 0)": [38, 58, 67, 85, 98, 99, 109, 111, 142, 149, 156, 162, 170, 175, 176, 179, 187, 197, 213, 233, 239, 243, 255, 269, 276, 288, 289, 292, 335, 378, 411, 429, 449, 456, 467, 472, 500, 504, 511, 555, 783, 805, 833, 837, 852, 858, 872, 874, 904, 904, 917, 918, 1030, 1037, 1049, 1051, 1158, 1165, 1166, 1173, 1206, 1208, 1211, 1212, 1244, 1248, 1273, 1273, 1280, 1280, 1289, 1290, 1577, 1584, 1612, 1643, 2223, 2225, 2264, 2290, 2295, 2308, 2310, 2320, 2325, 2326, 2350, 2372, 3452, 3453, 3459, 3463, 3528, 3528, 3531, 3532], "q = (1/2, 0, 1/2)": [40, 60, 94, 99, 109, 118, 129, 140, 145, 159, 164, 165, 165, 172, 178, 179, 187, 214, 220, 220, 228, 239, 259, 263, 268, 272, 273, 298, 346, 390, 420, 427, 443, 451, 463, 472, 497, 503, 520, 548, 780, 816, 827, 829, 861, 862, 867, 870, 903, 904, 922, 922, 1031, 1044, 1046, 1055, 1158, 1162, 1171, 1173, 1206, 1206, 1211, 1214, 1244, 1249, 1273, 1274, 1278, 1280, 1289, 1289, 1574, 1594, 1617, 1633, 2228, 2234, 2268, 2281, 2289, 2310, 2314, 2314, 2322, 2340, 2351, 2362, 3453, 3453, 3459, 3463, 3528, 3528, 3530, 3532], "q = (0, 0, 1/2)": [51, 58, 64, 65, 105, 106, 112, 122, 126, 141, 151, 151, 163, 179, 188, 194, 203, 208, 220, 228, 238, 249, 262, 267, 274, 276, 282, 301, 335, 384, 419, 428, 446, 447, 458, 474, 504, 505, 512, 543, 778, 820, 828, 853, 853, 857, 867, 879, 904, 904, 916, 919, 1030, 1033, 1044, 1053, 1162, 1163, 1165, 1172, 1206, 1211, 1212, 1214, 1246, 1249, 1272, 1272, 1278, 1280, 1289, 1290, 1578, 1579, 1616, 1643, 2220, 2223, 2262, 2287, 2288, 2308, 2311, 2318, 2321, 2327, 2358, 2372, 3452, 3453, 3459, 3463, 3528, 3528, 3530, 3532], "q = (1/2, 1/2, 1/2)": [55, 70, 78, 98, 101, 108, 123, 123, 146, 154, 157, 163, 169, 173, 174, 197, 205, 213, 215, 227, 229, 240, 248, 265, 269, 274, 278, 297, 343, 390, 414, 420, 447, 449, 468, 472, 498, 507, 521, 546, 782, 820, 824, 830, 858, 861, 870, 870, 901, 904, 920, 923, 1031, 1042, 1048, 1055, 1156, 1164, 1170, 1174, 1206, 1206, 1208, 1219, 1245, 1248, 1273, 1273, 1278, 1280, 1290, 1290, 1570, 1607, 1614, 1634, 2230, 2230, 2265, 2287, 2287, 2309, 2311, 2317, 2320, 2340, 2351, 2363, 3452, 3454, 3459, 3463, 3528, 3528, 3531, 3532], "q = (1/2, 1/2, 0)": [65, 84, 87, 94, 100, 117, 125, 133, 141, 153, 159, 164, 165, 175, 186, 187, 196, 202, 214, 224, 229, 245, 252, 264, 267, 273, 278, 300, 342, 390, 413, 417, 448, 451, 464, 475, 499, 502, 526, 543, 780, 822, 826, 830, 857, 862, 867, 872, 902, 904, 921, 921, 1029, 1044, 1051, 1051, 1156, 1166, 1171, 1173, 1205, 1206, 1213, 1213, 1245, 1248, 1273, 1274, 1278, 1280, 1289, 1291, 1570, 1606, 1613, 1633, 2228, 2232, 2264, 2284, 2296, 2310, 2311, 2319, 2320, 2339, 2350, 2363, 3452, 3454, 3459, 3463, 3528, 3528, 3530, 3532]}, "dispersion_cm-1": {"(ζ, 0, 0)": {"ζ = 0": [0, 0, 0, 92, 98, 107, 109, 112, 123, 149, 156, 168, 176, 178, 183, 190, 199, "…", 3463, 3528, 3528, 3531, 3532], "ζ = 1/4*": [28, 54, 68, 99, 101, 114, 127, 128, 131, 152, 153, 164, 168, 173, 185, "…", 3463, 3528, 3528, 3530, 3532], "ζ = 1/2": [37, 80, 92, 104, 111, 126, 133, 138, 139, 145, 148, 157, 163, 168, 179, "…", 3463, 3528, 3528, 3530, 3532]}, "(0, ζ, 0)": {"ζ = 0": [0, 0, 0, 92, 98, 105, 109, 112, 123, 149, 156, 168, 176, 183, 185, 190, 198, "…", 3463, 3528, 3528, 3531, 3532], "ζ = 1/4*": [24, 37, 61, 82, 94, 97, 109, 117, 133, 149, 152, 167, 172, 178, 183, "…", 3463, 3528, 3528, 3531, 3532], "ζ = 1/2": [38, 58, 67, 85, 98, 99, 109, 111, 142, 149, 156, 162, 170, 175, 176, "…", 3463, 3528, 3528, 3531, 3532]}, "(0, 0, ζ)": {"ζ = 0": [0, 0, 0, 92, 98, 105, 109, 112, 123, 149, 156, 168, 174, 183, 188, 190, 207, "…", 3463, 3528, 3528, 3531, 3532], "ζ = 1/4*": [28, 34, 60, 81, 86, 106, 108, 117, 135, 144, 155, 161, 168, 181, 189, "…", 3463, 3528, 3528, 3530, 3532], "ζ = 1/2": [51, 58, 64, 65, 105, 106, 113, 122, 126, 141, 151, 151, 163, 179, 188, "…", 3463, 3528, 3528, 3530, 3532]}}, "density_of_states": {"bin_width_cm-1": 200, "percent_of_modes": [18, 14, 10, 1, 11, 8, 12, 2, 2, 0, 0, 12, 0, 0, 0, 0, 0, 8]}, "mean_frequency_cm-1": 1111, "mean_frequency_by_element_cm-1": {"Na": 146, "Li": 348, "B": 642, "N": 543, "H": 1491}, "debye_temperature_of_the_mean_frequency_K": 2132, "widest_gap_cm-1": 1080, "branch_groups": [{"branches": 28, "range_cm-1": [0, 302], "kinetic_energy_percent": {"N": 26, "B": 24, "Na": 21, "H": 19}}, {"branches": 1, "range_cm-1": [334, 346], "kinetic_energy_percent": {"Li": 54, "H": 30, "N": 12}}, {"branches": 1, "range_cm-1": [378, 394], "kinetic_energy_percent": {"H": 51, "Li": 31, "N": 14}}, {"branches": 6, "range_cm-1": [403, 478], "kinetic_energy_percent": {"H": 57, "Li": 32}}, {"branches": 3, "range_cm-1": [494, 526], "kinetic_energy_percent": {"H": 80, "Li": 14}}, {"branches": 1, "range_cm-1": [541, 566], "kinetic_energy_percent": {"H": 62, "Li": 24, "N": 13}}, {"branches": 1, "range_cm-1": [778, 785], "kinetic_energy_percent": {"H": 89}}, {"branches": 7, "range_cm-1": [803, 879], "kinetic_energy_percent": {"H": 88}}, {"branches": 2, "range_cm-1": [901, 906], "kinetic_energy_percent": {"B": 39, "H": 31, "N": 31}}, {"branches": 2, "range_cm-1": [915, 924], "kinetic_energy_percent": {"B": 41, "N": 39, "H": 20}}, {"branches": 4, "range_cm-1": [1029, 1056], "kinetic_energy_percent": {"H": 72, "B": 16, "N": 12}}, {"branches": 4, "range_cm-1": [1156, 1174], "kinetic_energy_percent": {"H": 78, "B": 14}}, {"branches": 4, "range_cm-1": [1202, 1221], "kinetic_energy_percent": {"H": 86, "B": 14}}, {"branches": 2, "range_cm-1": [1243, 1250], "kinetic_energy_percent": {"H": 90}}, {"branches": 4, "range_cm-1": [1271, 1281], "kinetic_energy_percent": {"H": 95}}, {"branches": 2, "range_cm-1": [1289, 1293], "kinetic_energy_percent": {"H": 95}}, {"branches": 3, "range_cm-1": [1570, 1617], "kinetic_energy_percent": {"H": 93}}, {"branches": 1, "range_cm-1": [1633, 1643], "kinetic_energy_percent": {"H": 93}}, {"branches": 2, "range_cm-1": [2220, 2234], "kinetic_energy_percent": {"H": 93}}, {"branches": 10, "range_cm-1": [2260, 2372], "kinetic_energy_percent": {"H": 93}}, {"branches": 4, "range_cm-1": [3452, 3463], "kinetic_energy_percent": {"H": 96}}, {"branches": 4, "range_cm-1": [3528, 3532], "kinetic_energy_percent": {"H": 92}}], "zero_point_energy_meV_per_atom": 206.6, "vibrational_free_energy_meV_per_atom": {"50 K": 206, "100 K": 206, "200 K": 200, "298 K": 191, "600 K": 142, "1000 K": 39}, "vibrational_entropy_J_per_K_mol_atoms": {"50 K": 0.9, "100 K": 3.0, "200 K": 7.3, "298 K": 11.0, "600 K": 20.0, "1000 K": 29.0}, "isochoric_heat_capacity_J_per_K_mol_atoms": {"50 K": 1.8, "100 K": 4.6, "200 K": 8.0, "298 K": 10.4, "600 K": 15.7, "1000 K": 19.4}, "isochoric_specific_heat_at_298_K_J_per_g_K": 1.85, "mean_on_site_force_constant_N_per_m": {"Na": 37, "Li": 58, "B": 497, "N": 676, "H": 190}, "rms_displacement_along_one_axis_at_298_K_Å": null, "rms_displacement_along_one_axis_at_0_K_Å": null, "rms_displacement_by_axis_at_298_K_Å": null}, "structure": {"cell": {"a": 5.056, "b": 7.147, "c": 8.777, "alpha": 102.55, "beta": 101.36, "gamma": 109.6}, "sites": [["Na", "2i", 0.1476, 0.268, 0.4813], ["Li", "2i", 0.4907, 0.061, 0.8697], ["B", "2i", -0.0366, 0.8717, 0.2478], ["B", "2i", 0.3551, 0.6894, 0.6967], ["N", "2i", 0.1078, 0.7573, 0.1429], ["N", "2i", 0.4883, 0.2214, 0.1163], ["H", "2i", 0.0452, 0.9756, 0.7941], ["H", "2i", -0.0232, 0.6825, 0.0262], ["H", "2i", 0.0974, 0.5725, 0.6704], ["H", "2i", 0.1159, 0.9365, 0.3904], ["H", "2i", 0.1325, 0.6419, 0.1868], ["H", "2i", 0.2677, 0.1704, 0.0979], ["H", "2i", 0.2911, 0.2366, 0.7577], ["H", "2i", 0.3625, 0.8316, 0.6373], ["H", "2i", 0.4738, 0.5898, 0.6231], ["H", "2i", 0.5394, 0.341, 0.0678]], "relaxed_in": "r²SCAN", "starting_structure": "a calculated one from the Open Quantum Materials Database"}, "ground_state": {"method": "r²SCAN", "program": "dft", "energy_above_hull_meV_per_atom": 34, "magnetic_order": "none"}, "notes_on_the_results": {"notes": ["The optical frequencies at Γ are without the shift of the longitudinal modes, which takes none above the highest.", "The zone's boundary is listed only where a wave doubles the cell. The softest mode there has 40% of its kinetic energy on N, 21% on B, 16% on Na, 12% on H and 10% on Li. H moves furthest.", "A mode at Γ or on the zone's boundary is too soft, beside the calculation's noise, to be sure of its frequency or that it's real, so the displacements are unsettled and may be far off, and the sums at 50 to 200 K are less sure than the rest.", "The remaining notes are on the crystal's structure and ground state.", "Learned potentials relaxed some other structures of this formula and put them higher, and DFT didn't calculate them, so one may still be lower."]}, "run_times": {"this_property": ["r²SCAN single point, 433 runs: from 6 s (32 atoms, 64 k-points) to 17 s (64 atoms, 32 k-points) on 16 vCPUs (AMD EPYC), summing to 85 min.", "r²SCAN DFPT permittivity and Born charges with their ground state (32 atoms, 48 k-points, further k-points of its own for the field's response): 14 s on 16 vCPUs (AMD EPYC).", "phonopy, phonon spectrum and thermal properties from given force constants (32 atoms): 18 s on 4 vCPUs (AMD EPYC).", "phonopy, phonon density of states from given force constants (32 atoms): 8 s on 4 vCPUs (AMD EPYC).", "phonopy, phonon dispersion from given force constants (32 atoms): 1 s on 4 vCPUs (AMD EPYC).", "Together these used 23 vCPU-hours."]}}